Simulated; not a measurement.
{"series": "recombinative desorption, as the crystal changes (reaction: H* + H* → H₂(g); face: (111)-2×2 with adatoms; cover of the other sites: none; site: an adatom and the nearest rest atom)", "what_changes": "the crystal", "about": "These values are gathered from the members' own records, and the series may have further members that aren't given here. A pair of members is compared in the methods that have both. The methods disagree on it if two put it in opposite orders, each by more than any stated margin, and it's otherwise too close to tell if one is within that margin. Signs are counted likewise. A percentage is null where the mean size is within the margin. Agreement between methods doesn't show that they're right.", "quantities": [{"quantity": "the reaction energy, in eV", "methods_and_checks": ["Plane-wave PAW DFT on slabs in the DFT code, with no zero-point terms. A learned potential proposed the structures, r²SCAN+rVV10 converged them, and any other method is a single point on those. This sort of step missed our check against measurements. Against 6 measured barriers to the desorption of H₂ from Si, Ge and diamond, and of HCl and HBr from Ge, with zero-point terms added and the lowest of our mechanisms for each, r²SCAN+rVV10 was off by 0.33 eV on average (15% of their mean size), and too high in 4. On the same structures the error was 0.34 eV (15%) in HSE06-D3(BJ), 0.43 eV (19%) in rev-vdW-DF2, 0.49 eV (21%) in RPBE. Of 8 differences over 0.3 eV between those cases, r²SCAN+rVV10 had the right sign in 8, and was off by 0.63 eV (39%) on average. Most of the references rest on desorption peaks with an assumed prefactor, and are uncertain by about 15%. The largest misses, on diamond, are each for one mechanism. RPBE has no dispersion term, so can put a state that dispersion binds, as it does a large adsorbed molecule, far too high. The methods' agreement is therefore also counted without it."], "members": [{"member": "Ge, at an adatom and the nearest rest atom (Ge–H and Ge–H)", "note": "Its own record lists a doubt.", "r²SCAN+rVV10": 0.56, "HSE06-D3(BJ)": 0.66, "rev-vdW-DF2": 0.19, "RPBE": 0.15}, {"member": "Si, at an adatom and the nearest rest atom (Si–H and Si–H)", "r²SCAN+rVV10": 1.7, "HSE06-D3(BJ)": 1.81, "rev-vdW-DF2": 1.45, "RPBE": 1.38}], "agreement": {"margin": 0.03, "all methods but RPBE": {"on_each_member's_sign": {"agree": 2, "disagree": 0}, "on_each_pair's_order": {"agree": 1, "disagree": 0}}, "all methods": {"on_each_member's_sign": {"agree": 2, "disagree": 0}, "on_each_pair's_order": {"agree": 1, "disagree": 0}}, "HSE06-D3(BJ) against r²SCAN+rVV10": {"on_each_member's_sign": {"agree": 2, "disagree": 0}, "on_each_pair's_order": {"agree": 1, "disagree": 0}, "mean_difference": 0.105, "mean_absolute_difference_as_percent_of_the_mean_size": 9.3, "mean_absolute_difference_in_changes_between_members_as_percent_of_their_mean_size": 0.9}, "rev-vdW-DF2 against r²SCAN+rVV10": {"on_each_member's_sign": {"agree": 2, "disagree": 0}, "on_each_pair's_order": {"agree": 1, "disagree": 0}, "mean_difference": -0.31, "mean_absolute_difference_as_percent_of_the_mean_size": 27.4, "mean_absolute_difference_in_changes_between_members_as_percent_of_their_mean_size": 10.5}, "RPBE against r²SCAN+rVV10": {"on_each_member's_sign": {"agree": 2, "disagree": 0}, "on_each_pair's_order": {"agree": 1, "disagree": 0}, "mean_difference": -0.365, "mean_absolute_difference_as_percent_of_the_mean_size": 32.3, "mean_absolute_difference_in_changes_between_members_as_percent_of_their_mean_size": 7.9}}}]}